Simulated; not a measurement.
{"formula": "W4Cr5", "space_group": "I4/mmm", "property": "Bader charges", "method": {"name": "r²SCAN, with Bader's analysis of the density", "program": "our DFT code", "known_error": "In our tests on over 100 crystals, our DFT code's and VASP's mean charges of an element differed by 0.01 e in the median, and by about 0.3 e at most, in perchlorates, where our DFT code's match a calculation with all the electrons."}, "notes": ["A Bader charge is not an oxidation state: in a salt it's usually smaller, and in an alloy it also counts how the atoms share the space.", "Our own script averages the atoms' charges, and gives any maximum of the density on a bond between two like atoms of a non-metal or metalloid to those atoms.", "Electrons between the atoms, as in an electride, count as an atom's unless the density has a maximum there.", "The values leave out spin–orbit coupling.", "The remaining notes are on the crystal's structure and ground state.", "r²SCAN puts the magnetic metals Cr, Fe and Co too low in energy beside many of their compounds, so one that has been made can seem unstable, most of all where that element is among its competing phases.", "r²SCAN can give a metal moments that are too large, or that the real one lacks, and can choose the wrong order.", "r²SCAN's large moments on Cr made several metals' volumes over 5% too large in our tests."], "values": {"mean_charges_e": {"W": -0.31, "Cr": 0.25}, "mean_basin_volumes_Å3": {"W": 16.8, "Cr": 11.9}}, "structure": {"cell": {"a": 9.12, "c": 3.053}, "sites": [["W", "8i", 0.328, 0, 0], ["Cr", "2a", 0, 0, 0], ["Cr", "8h", 0.3347, 0.3347, 0]], "relaxed_in": "r²SCAN", "starting_structure": "a calculated one from the Alexandria database"}, "ground_state": {"method": "r²SCAN", "program": "our DFT code", "energy_above_hull_meV_per_atom": 160, "magnetic_order": "antiferromagnetic"}, "run_times": {"this_property": ["Our DFT code, r²SCAN single point with Bader charges (18 atoms, 352 k-points, spin-polarised): 84 s on 16 vCPUs (Intel Xeon)."]}}